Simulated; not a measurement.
{"molecule": "ReO2Me", "what": "How methyldioxorhenium ionises, takes up an electron and breaks into ions, in the gas", "formula": "CH3O2Re", "ligands": {"Me": "methyl"}, "about": "Each species is calculated as one molecule in vacuum, in its lowest form found. Molecules are chosen to fill series, and some have never been made.", "series": ["The ions of MO2Me, in the gas", "The ions of ReO2X, in the gas", "The ions of ReOₙMe, in the gas", "Ions by the loss of O from MO2Me, in the gas", "Ions by the loss of O from ReO2X, in the gas", "Ions by the loss of O from ReOₙMe, in the gas", "Ions by the loss of Me from MO2Me, in the gas", "Ions by the loss of X from ReO2X, in the gas", "Ions by the loss of Me from ReOₙMe, in the gas"], "method": {"program": "PySCF 2.15.1, with density fitting. Our own code converges most of its orbitals, by direct minimisation, moves the atoms, and does some of its sums in a faster order.", "structures": "Relaxed in ωB97X-D3(BJ) and def2-TZVP (def2-SVP on C and H past 12 atoms), with core potentials beyond Kr, and with diffuse s and p functions for an anion. Differences of its forces gave the harmonic vibrations. Hirshfeld's charges and spins rest on spherical, spin-restricted Hartree–Fock atoms in their ground configurations, with fractional fillings.", "search": "A neutral's shapes, conformers and spins were searched with the learned potential OrbMol-v2, and then with DFT. Each ion was relaxed in its likely spins, first in def2-SVP, from the neutral's structure, from forms that the potential proposed and, with up to 8 atoms, from stretched and bent ones. It's the lowest form that any start reached, even if its bonds changed. Other isomers weren't searched for, and may lie lower.", "energies": "Differences of single points on those structures, with all electrons and scalar relativity (X2C), in x2c-TZVPPall with diffuse s, p and d functions (on H, x2c-TZVPall with a diffuse s). Each electronic state is the lowest found in ωB97X-D3(BJ), and the other methods start from it. Open shells are unrestricted, and so is a singlet where that was found to lower it. The main method is ωB97M-V, whose VV10 term is added after convergence, and B2GP-PLYP is a double hybrid. Each species has the spin that is lowest in ωB97M-V, unless all three other functionals put another lower. PBE0, and r²SCAN more so, tend to spread a hole or an extra electron too widely, which makes such ions too stable. An anion counts only if it holds its electron, in ωB97M-V and at its own structure, since the energy of one that doesn't depends on the basis.", "CCSD(T)": "On BHandHLYP's determinant of the same state, in x2c-QZVPPall with diffuse s to f functions (on H, x2c-TZVPPall with diffuse s and p). The empty orbitals are cut to the natural ones with fillings over about 10⁻⁴, and MP2 adds the rest. The valence is correlated, with the outer core of groups 1 to 12 and the filled d shell of groups 13 and 14. It isn't extrapolated to a complete basis.", "shared_terms": "Every method's value includes the same spin–orbit shift, from two-component X2C with Boettger's screening, in a split-valence basis, with 30% exact and 70% non-collinear Slater exchange, whose spin part is scaled where a transition metal's spin would otherwise change. In tests that scaling itself lowered a state by up to 0.14 eV (2% of an ionisation energy), and which states had it isn't recorded. The shift can also miss much of a degenerate level's lowering, which matters most in small radicals of heavy metals. Adiabatic values and thresholds are for 0 K, with the same unscaled zero-point energies. Vertical ones have none. An affinity is positive where the anion lies below the neutral.", "neutrals_whose_search_was_refined_in_PBE0-D3(BJ)_in_dft": ["ReO2Me", "CH3"]}, "checks_against_measurements": ["On 24 measured vertical ionisation energies of transition metals' compounds (d⁰ and d¹⁰ halides and oxides, metallocenes and two carbonyls), ωB97M-V is off by a mean of 0.22 eV (2.3%), which passes the limit of 5% that was set beforehand, as do its trends. Its mean signed error is -0.7%, and its largest is 0.64 eV. Its differences between related molecules are 32% off, and 27 of the 30 that are clearly not zero have the right sign. The other methods' mean errors are PBE0-D3(BJ) 3.5% on 24, r²SCAN-D4 4.2% on 24, B2GP-PLYP-D3(BJ) 4.2% on 24, CCSD(T) 1.6% on 16.", "On 23 measured adiabatic ionisation energies of transition metals' compounds (small oxides, carbonyls, Cp compounds and three monofluorides), ωB97M-V is off by a mean of 0.22 eV (2.9%), which passes the limit of 5% that was set beforehand, as do its trends. It had no case like this one, so this counts as unchecked.", "On 36 measured adiabatic electron affinities of transition metals' compounds (mostly oxides and carbonyls, with only two halides), ωB97M-V is off by a mean of 0.20 eV (9.8%), which passes the limit of 12% that was set beforehand, as do its trends. It had no case like this one, so this counts as unchecked.", "On 14 measured vertical detachment energies (two thirds of them of metal halides' closed-shell anions), ωB97M-V is off by a mean of 0.13 eV (2.7%), but that is too few to judge. It gave no value for 1 more. Its mean signed error is -2.0%, and its largest is 0.22 eV. Its differences between related molecules are 17% off, and 5 of the 5 that are clearly not zero have the right sign. The other methods' mean errors are PBE0-D3(BJ) 11.1% on 14, r²SCAN-D4 15.0% on 14, B2GP-PLYP-D3(BJ) 5.4% on 14, CCSD(T) 1.2% on 14.", "On 16 measured thresholds of dissociative ionisation (of halomethanes, three hydrides and three carbonyls), ωB97M-V is off by a mean of 0.25 eV (2.1%), which passes the limit of 3% that was set beforehand, as do its trends. It had no case like this one, so this counts as unchecked.", "Vertical affinities and the other thresholds have no check of their own."], "check_of_the_search": "120 of these molecules, of up to 25 atoms, were drawn at random and calculated again from other starts, with twice the search. Of 63 main-group ones, 59 kept their ionisation energies and adiabatic affinity within 0.05 eV (about 0.5% of an ionisation energy), and in 1 a value changed by over 0.2 eV or only one search found the ion. Of 57 with a transition metal, 54 kept their ionisation energies and adiabatic affinity within 0.05 eV (about 0.5% of an ionisation energy), and in none a value changed by over 0.2 eV or only one search found the ion.", "check_in_a_second_code": "Psi4 1.11 repeated ωB97M-V's single points for 56 small molecules drawn at random, from its own first guess and with no search for the electronic state. Of 99 adiabatic ionisation energies and affinities, 88 agree within 0.02 eV (about 0.2% of an ionisation energy, or 1% of an affinity), and 9 differ by over 0.1 eV. In 8 of those Psi4's total energies are the higher, as they would be if it stopped in a higher state. The median difference is 0.3 meV. ", "doubts": ["Some of these results are doubtful; see the notes after them."], "ionisation": {"vertical_ionisation_energy": {"eV": {"ωB97M-V": 9.35, "PBE0-D3(BJ)": 9.15, "r²SCAN-D4": 9.0, "B2GP-PLYP-D3(BJ)": 9.28, "CCSD(T)": 9.19}, "agreement": "They agree on its sign, and span 0.35 eV (4% of ωB97M-V's).", "of_which_eV": {"spin–orbit": 0.11}}, "adiabatic_ionisation_energy": {"eV": {"ωB97M-V": 9.07, "PBE0-D3(BJ)": 8.84, "r²SCAN-D4": 8.7, "B2GP-PLYP-D3(BJ)": 8.76, "CCSD(T)": 8.94}, "agreement": "They agree on its sign, and span 0.37 eV (4% of ωB97M-V's).", "of_which_eV": {"zero-point": 0.04, "spin–orbit": 0.06}}, "the_ion's_relaxation_from_the_neutral's_structure_in_ωB97M-V_eV": -0.27, "the_orbital_that_is_emptied_in_ωB97M-V": {"percent_on": {"Re 5d": 64, "Re 6s": 23, "O 2p": 10}, "rms_radius_Å": 1.4, "without_that_electron_it_is_a": "doublet"}}, "attachment": {"vertical_electron_affinity": {"eV": {"ωB97M-V": 1.5, "PBE0-D3(BJ)": 1.46, "r²SCAN-D4": 1.35, "B2GP-PLYP-D3(BJ)": 1.27, "CCSD(T)": 1.36}, "agreement": "They agree on its sign, and span 0.23 eV (15% of ωB97M-V's).", "of_which_eV": {"spin–orbit": -0.07}}, "adiabatic_electron_affinity": {"eV": {"ωB97M-V": 2.17, "PBE0-D3(BJ)": 2.08, "r²SCAN-D4": 1.99, "B2GP-PLYP-D3(BJ)": 1.97, "CCSD(T)": 2.09}, "agreement": "They agree on its sign, and span 0.20 eV (9% of ωB97M-V's).", "of_which_eV": {"zero-point": 0.01, "spin–orbit": -0.09}}, "anion's_vertical_detachment_energy": {"eV": {"ωB97M-V": 2.47, "PBE0-D3(BJ)": 2.28, "r²SCAN-D4": 2.22, "B2GP-PLYP-D3(BJ)": 2.29, "CCSD(T)": 2.36}, "agreement": "They agree on its sign, and span 0.25 eV (10% of ωB97M-V's).", "of_which_eV": {"spin–orbit": -0.02}}, "the_ion's_relaxation_from_the_neutral's_structure_in_ωB97M-V_eV": -0.67, "the_extra_electron's_orbital_in_the_relaxed_anion_in_ωB97M-V": {"percent_on": {"Re 5d": 65, "Re 6s": 29, "O 2p": 4}, "rms_radius_Å": 1.5, "without_that_electron_it_is_a": "triplet"}}, "breaking": {"a_threshold_is": "The least energy that an electron has to bring, for two parts at rest in their lowest forms. An ion can appear later than that, since no barrier or rate of breaking is calculated, and attachment happens only at the molecule's resonances, which aren't calculated either. A negative threshold means that the step gives out energy. To break a bond into neutrals or an ion pair, an electron usually has to excite the molecule first, which can take several eV more than the energy given. Only the breaks that are listed were calculated, and another, such as one within a ligand or the loss of H2 or HX, may need less.", "breaks": [{"parts": [{"species": "Re(O)Me", "name": "methyloxorhenium", "spins": {"Re(O)Me": "triplet", "Re(O)Me⁺": "quartet", "Re(O)Me⁻": "quartet"}, "in_ωB97M-V_eV": {"adiabatic ionisation energy": 8.42, "adiabatic electron affinity": 1.09}}, {"species": "O", "name": "oxygen atom", "spins": {"O": "triplet", "O⁺": "quartet", "O⁻": "doublet"}, "in_ωB97M-V_eV": {"adiabatic ionisation energy": 13.79, "adiabatic electron affinity": 1.47}}], "thresholds": [{"bond dissociation energy at 0 K": "ReO2Me → Re(O)Me + O", "eV": {"ωB97M-V": 6.69, "PBE0-D3(BJ)": 6.72, "r²SCAN-D4": 7.1, "B2GP-PLYP-D3(BJ)": 7.06, "CCSD(T)": 6.9}, "agreement": "They agree on its sign, and span 0.41 eV (6% of ωB97M-V's).", "of_which_eV": {"zero-point": -0.09, "spin–orbit": -0.16}}, {"dissociative ionisation": "e⁻ + ReO2Me → Re(O)Me⁺ + O + 2 e⁻", "eV": {"ωB97M-V": 15.12, "PBE0-D3(BJ)": 14.93, "r²SCAN-D4": 15.29, "B2GP-PLYP-D3(BJ)": 15.54, "CCSD(T)": 15.25}, "agreement": "They agree on its sign, and span 0.61 eV (4% of ωB97M-V's).", "of_which_eV": {"zero-point": -0.09, "spin–orbit": 0.08}, "dissociation_energy_of_ReO2Me⁺_into_these_in_ωB97M-V_eV": 6.05}, {"dissociative ionisation": "e⁻ + ReO2Me → Re(O)Me + O⁺ + 2 e⁻", "eV": {"ωB97M-V": 20.48, "PBE0-D3(BJ)": 20.55, "r²SCAN-D4": 20.79, "B2GP-PLYP-D3(BJ)": 20.71, "CCSD(T)": 20.4}, "agreement": "They agree on its sign, and span 0.39 eV (2% of ωB97M-V's).", "of_which_eV": {"zero-point": -0.09, "spin–orbit": -0.16}, "dissociation_energy_of_ReO2Me⁺_into_these_in_ωB97M-V_eV": 11.41}, {"dissociative attachment": "e⁻ + ReO2Me → Re(O)Me⁻ + O", "eV": {"ωB97M-V": 5.6, "PBE0-D3(BJ)": 5.71, "r²SCAN-D4": 6.14, "B2GP-PLYP-D3(BJ)": 6.11, "CCSD(T)": 5.81}, "agreement": "They agree on its sign, and span 0.54 eV (10% of ωB97M-V's).", "of_which_eV": {"zero-point": -0.11, "spin–orbit": 0.03}, "dissociation_energy_of_ReO2Me⁻_into_these_in_ωB97M-V_eV": 7.77}, {"dissociative attachment": "e⁻ + ReO2Me → Re(O)Me + O⁻", "eV": {"ωB97M-V": 5.22, "PBE0-D3(BJ)": 5.36, "r²SCAN-D4": 5.62, "B2GP-PLYP-D3(BJ)": 5.68, "CCSD(T)": 5.5}, "agreement": "They agree on its sign, and span 0.46 eV (9% of ωB97M-V's).", "of_which_eV": {"zero-point": -0.09, "spin–orbit": -0.16}, "dissociation_energy_of_ReO2Me⁻_into_these_in_ωB97M-V_eV": 7.4}, {"ion pair": "e⁻ + ReO2Me → Re(O)Me⁺ + O⁻ + e⁻", "eV": {"ωB97M-V": 13.65, "PBE0-D3(BJ)": 13.56, "r²SCAN-D4": 13.8, "B2GP-PLYP-D3(BJ)": 14.16, "CCSD(T)": 13.86}, "agreement": "They agree on its sign, and span 0.60 eV (4% of ωB97M-V's).", "of_which_eV": {"zero-point": -0.09, "spin–orbit": 0.08}}]}, {"parts": [{"species": "ReO2", "name": "rhenium dioxide", "spins": {"ReO2": "quartet", "ReO2⁺": "triplet", "ReO2⁻": "triplet"}, "in_ωB97M-V_eV": {"adiabatic ionisation energy": 9.34, "adiabatic electron affinity": 2.61}}, {"species": "CH3", "name": "methyl radical", "spins": {"CH3": "doublet", "CH3⁺": "singlet", "CH3⁻": "singlet"}, "in_ωB97M-V_eV": {"adiabatic ionisation energy": 9.74, "adiabatic electron affinity": 0.05}}], "thresholds": [{"bond dissociation energy at 0 K": "ReO2Me → ReO2 + CH3", "eV": {"ωB97M-V": 3.47, "PBE0-D3(BJ)": 3.33, "r²SCAN-D4": 3.28, "B2GP-PLYP-D3(BJ)": 3.53, "CCSD(T)": 3.39}, "agreement": "They agree on its sign, and span 0.25 eV (7% of ωB97M-V's).", "of_which_eV": {"zero-point": -0.15, "spin–orbit": 0.08}}, {"dissociative ionisation": "e⁻ + ReO2Me → ReO2⁺ + CH3 + 2 e⁻", "eV": {"ωB97M-V": 12.81, "PBE0-D3(BJ)": 12.62, "r²SCAN-D4": 12.46, "B2GP-PLYP-D3(BJ)": 12.49, "CCSD(T)": 12.57}, "agreement": "They agree on its sign, and span 0.35 eV (3% of ωB97M-V's).", "of_which_eV": {"zero-point": -0.13, "spin–orbit": 0.04}, "dissociation_energy_of_ReO2Me⁺_into_these_in_ωB97M-V_eV": 3.74}, {"dissociative ionisation": "e⁻ + ReO2Me → ReO2 + CH3⁺ + 2 e⁻", "eV": {"ωB97M-V": 13.2, "PBE0-D3(BJ)": 13.32, "r²SCAN-D4": 13.43, "B2GP-PLYP-D3(BJ)": 13.3, "CCSD(T)": 13.19}, "agreement": "They agree on its sign, and span 0.24 eV (2% of ωB97M-V's).", "of_which_eV": {"zero-point": -0.11, "spin–orbit": 0.08}, "dissociation_energy_of_ReO2Me⁺_into_these_in_ωB97M-V_eV": 4.14}, {"dissociative attachment": "e⁻ + ReO2Me → ReO2⁻ + CH3", "eV": {"ωB97M-V": 0.86, "PBE0-D3(BJ)": 0.97, "r²SCAN-D4": 1.0, "B2GP-PLYP-D3(BJ)": 1.08, "CCSD(T)": 0.92}, "agreement": "They agree on its sign, and span 0.22 eV (26% of ωB97M-V's).", "of_which_eV": {"zero-point": -0.16, "spin–orbit": 0.04}, "dissociation_energy_of_ReO2Me⁻_into_these_in_ωB97M-V_eV": 3.03}, {"dissociative attachment": "e⁻ + ReO2Me → ReO2 + CH3⁻", "eV": {"ωB97M-V": 3.41, "PBE0-D3(BJ)": 3.4, "r²SCAN-D4": 3.41, "B2GP-PLYP-D3(BJ)": 3.57, "CCSD(T)": 3.33}, "agreement": "They agree on its sign, and span 0.24 eV (7% of ωB97M-V's).", "of_which_eV": {"zero-point": -0.18, "spin–orbit": 0.08}, "dissociation_energy_of_ReO2Me⁻_into_these_in_ωB97M-V_eV": 5.59}, {"ion pair": "e⁻ + ReO2Me → ReO2⁻ + CH3⁺ + e⁻", "eV": {"ωB97M-V": 10.6, "PBE0-D3(BJ)": 10.96, "r²SCAN-D4": 11.15, "B2GP-PLYP-D3(BJ)": 10.86, "CCSD(T)": 10.73}, "agreement": "They agree on its sign, and span 0.55 eV (5% of ωB97M-V's).", "of_which_eV": {"zero-point": -0.12, "spin–orbit": 0.04}}]}], "notes": ["In ωB97M-V the lowest dissociative ionisation here is e⁻ + ReO2Me → ReO2⁺ + CH3 + 2 e⁻, at 12.81 eV. It's the lowest in the other methods too.", "In ωB97M-V the lowest dissociative attachment here is e⁻ + ReO2Me → ReO2⁻ + CH3, at 0.86 eV. It's the lowest in the other methods too."]}, "structures": [{"species": "ReO2Me", "spin": "singlet", "spins_relaxed": ["singlet", "triplet"], "electronic_energies_of_other_low_spins_over_this_one_eV": {"triplet": {"ωB97M-V": 0.17, "PBE0-D3(BJ)": 0.07, "r²SCAN-D4": 0.12, "B2GP-PLYP-D3(BJ)": 0.26}}, "in_ωB97X-D3(BJ)": {"parts": [{"part": "Re", "count": 1, "Hirshfeld_charge_e": 0.58}, {"part": "O", "count": 2, "distances_Å": {"Re–O": 1.681}, "Hirshfeld_charge_e": -0.29}, {"part": "Me", "count": 1, "distances_Å": {"Re–C": 2.019}, "Hirshfeld_charge_e": -0.01}], "angles_degrees": {"C–Re–O": [118], "O–Re–O": [117]}, "zero_point_energy_eV": 1.104, "harmonic_wavenumbers_cm⁻¹": "146 188 244 282 336 640 698 1038 1103 1225 1382 1429 2739 3146 3220", "atoms_Å": "Re 0.000 0.000 0.000; O -0.514 1.433 -0.713; O 1.643 -0.350 -0.071; C -1.046 -0.699 1.579; H -1.863 -0.093 1.966; H -0.503 -1.214 2.369; H -1.495 -1.487 0.898"}}, {"species": "ReO2Me⁺", "spin": "doublet", "⟨S²⟩_in_ωB97M-V": 0.75, "starts_relaxed": {"by the learned potential": 22, "by DFT": 7}, "in_ωB97X-D3(BJ)": {"parts": [{"part": "Re", "count": 1, "Hirshfeld_charge_e": 1.08, "Hirshfeld_spin": 0.86}, {"part": "O", "count": 2, "distances_Å": {"Re–O": 1.655}, "Hirshfeld_charge_e": -0.13, "Hirshfeld_spin": 0.06}, {"part": "Me", "count": 1, "distances_Å": {"Re–C": 2.025}, "Hirshfeld_charge_e": 0.18, "Hirshfeld_spin": 0.02}], "angles_degrees": {"C–Re–O": [108], "O–Re–O": [110]}, "zero_point_energy_eV": 1.141, "harmonic_wavenumbers_cm⁻¹": "71 209 224 366 569 698 727 1092 1150 1265 1364 1410 3002 3091 3163", "atoms_Å": "Re 0.000 0.000 0.000; O -0.932 -1.352 -0.201; O -0.319 1.103 -1.191; C -0.489 0.841 1.776; H 0.194 1.699 1.882; H -0.282 0.072 2.535; H -1.521 1.183 1.873"}}, {"species": "ReO2Me⁻", "spin": "doublet", "⟨S²⟩_in_ωB97M-V": 0.75, "spins_relaxed": ["doublet", "quartet"], "starts_relaxed": {"by the learned potential": 26, "by DFT": 8}, "in_ωB97X-D3(BJ)": {"parts": [{"part": "Re", "count": 1, "Hirshfeld_charge_e": 0.18, "Hirshfeld_spin": 0.87}, {"part": "O", "count": 2, "distances_Å": {"Re–O": 1.723}, "Hirshfeld_charge_e": -0.46, "Hirshfeld_spin": 0.03}, {"part": "Me", "count": 1, "distances_Å": {"Re–C": 2.12}, "Hirshfeld_charge_e": -0.26, "Hirshfeld_spin": 0.07}], "angles_degrees": {"C–Re–O": [115], "O–Re–O": [130]}, "zero_point_energy_eV": 1.098, "harmonic_wavenumbers_cm⁻¹": "26 139 187 268 547 639 656 930 1014 1204 1448 1456 3014 3077 3101", "atoms_Å": "Re 0.000 0.000 0.000; O -0.425 1.520 -0.692; O 1.481 -0.877 -0.088; C -1.538 -0.924 1.129; H -1.811 -0.332 2.012; H -1.179 -1.899 1.476; H -2.440 -1.093 0.528"}}], "notes_on_the_results": {"doubts": ["CCSD(T) is unsure, since its triples move it by 0.73 eV for e⁻ + ReO2Me → Re(O)Me⁺ + O + 2 e⁻ (and over 0.6 eV for 3 more thresholds).", "The doublet of Re(O)Me⁺ lies too close to its quartet to be sure of its spin.", "The methods disagree on the spin of Re(O)Me⁻: the doublet is lower in r²SCAN-D4 and B2GP-PLYP-D3(BJ), by up to 0.05 eV. The relaxed Re(O)Me⁻ is taken as the quartet in every method.", "The singlet of ReO2⁺ lies too close to its triplet to be sure of its spin."]}, "run_times": ["ωB97X-D3(BJ) relaxations of a neutral species, with its vibrations, and its single points in four functionals and with spin–orbit coupling, and its ions at that structure, its Hartree–Fock orbitals and its dipole in small fields, in PySCF, 5 runs (1 to 7 atoms): 35 to 1,615 s each on 4 vCPUs (AMD EPYC, Intel Xeon).", "CCSD(T) in a quadruple-zeta basis, in PySCF, 6 runs (7 atoms): 160 to 927 s each on 16 vCPUs (AMD EPYC, Intel Xeon).", "search over the ions' shapes, conformers and spins, with the learned potential OrbMol-v2, 4 runs (3 to 7 atoms): 18 to 38 s each on 4 vCPUs (AMD EPYC).", "ωB97X-D3(BJ) relaxations of a cation, with its vibrations, and its single points in four functionals and with spin–orbit coupling, in PySCF, 5 runs (1 to 7 atoms): 7 to 790 s each on 4 vCPUs (AMD EPYC, Intel Xeon).", "ωB97X-D3(BJ) relaxations of an anion, with its vibrations, and its single points in four functionals and with spin–orbit coupling, in PySCF, 5 runs (1 to 7 atoms): 10 to 1,491 s each on 4 vCPUs (AMD EPYC, Intel Xeon).", "search over shapes, conformers and spins, with the learned potential OrbMol-v2, 2 runs (3 to 6 atoms): 13 to 30 s each on 4 vCPUs (AMD EPYC).", "CCSD(T) in a quadruple-zeta basis, in PySCF, 12 runs (3 to 6 atoms): 143 to 564 s each on 8 vCPUs (AMD EPYC, Intel Xeon).", "CCSD(T) in a quadruple-zeta basis, in PySCF, 6 runs (1 to 4 atoms): 5 to 14 s each on 4 vCPUs (AMD EPYC)."]}